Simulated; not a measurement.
{"formula": "GePO3F", "space_group": "P2_1/c", "property": "spin–orbit splittings at the band edges", "method": {"name": "r²SCAN with spin–orbit coupling", "program": "dft", "known_error": "In our tests on 11 semiconductors with no atom heavier than tellurium, r²SCAN's split-off energies were typically 5% under the measured ones (in Carrier and Wei, arXiv:cond-mat/0403409), while its gaps are usually too narrow, and its spin splittings have had only one test against measurement (Sakano et al., arXiv:1205.3005)."}, "notes": ["The bands, and so the gap, were made self-consistent with spin–orbit coupling, with no atom moved.", "The crystal has an inversion, which with time reversal keeps every level twofold, so no band's spins are split.", "Coordinates of k are in the reciprocal axes of the conventional cell.", "The remaining notes are on the crystal's structure and ground state.", "The gap in r²SCAN+rVV10 is typically 20 to 30% too narrow, by our tests."], "values": {"r²SCAN_gap_without_the_coupling_eV": 4.59, "r²SCAN_gap_with_the_coupling_eV": 4.59, "valence_top_at": "zone-boundary point k = (0.5, 0, 0)", "conduction_bottom_at": "zone-boundary point k = (0.5, 0, 0)", "valence_spin_splitting_meV": 0, "valence_spin_splitting_coefficient_α_eV_Å": 0, "conduction_spin_splitting_meV": 0, "conduction_spin_splitting_coefficient_α_eV_Å": 0}, "structure": {"cell": {"a": 4.5, "b": 12.411, "c": 6.158, "beta": 100.85}, "sites": [["Ge", "4e", -0.0003, 0.133, 0.2981], ["P", "4e", 0.4044, 0.6485, 0.8403], ["O", "4e", 0.2135, 0.7317, 0.6985], ["O", "4e", 0.2344, 0.5812, 0.9838], ["O", "4e", 0.2976, 0.1944, 0.5375], ["F", "4e", 0.4883, 0.5675, 0.6695]], "relaxed_in": "r²SCAN+rVV10", "starting_structure": "a guess, made by putting other elements into another crystal's structure, and relaxing or resizing it with learned potentials"}, "ground_state": {"method": "r²SCAN+rVV10", "program": "dft", "energy_above_hull_meV_per_atom": 0, "magnetic_order": "none"}, "notes_on_the_results": {"notes": ["Without the coupling, neither edge is a threefold level that lies clear of the other bands, so no split-off energy is given."]}, "run_times": {"this_property": ["r²SCAN single point (24 atoms, 30 k-points): 14 s on 4 vCPUs (AMD EPYC).", "r²SCAN single point (24 atoms, 120 k-points): 14 s on 16 vCPUs (AMD EPYC).", "r²SCAN single point with band energies, 3 runs (24 atoms, 30 k-points): from 6 s (bands at 17 k-points) to 13 s (bands at 92 k-points) on 16 vCPUs (AMD EPYC), summing to 27 s.", "r²SCAN+SOC single point with band energies (24 atoms, 30 k-points, with a search for the band edges over many further k-points): 26 s on 16 vCPUs (AMD EPYC).", "Together these used 19 vCPU-minutes."]}}